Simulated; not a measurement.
{"formula": "SrPdSb", "space_group": "I4_1md", "property": "electric field gradients and quadrupole couplings", "method": {"name": "r²SCAN+rVV10", "program": "our DFT code", "known_error": "In our tests on 74 crystals, 83 quadrupole couplings of various elements lay typically 10% from the measured ones, and within 25% four times in five, though small ones can be far off."}, "notes": ["The gradients are for atoms at rest. Vzz is the tensor's principal value of largest size. A coupling is the size of eQVzz/h, for the isotope's tabulated quadrupole moment Q (Stone, IAEA, INDC(NDS)-0833, 2021).", "Spin–orbit coupling is left out, which can move the gradients at and beside Sb. In our tests it moved some heavy elements' by next to nothing, and Bi's in Bi₂Se₃ by over half.", "The gradient at Pd is what is left of large parts that cancel. In our repeats of gradients over 0.3 × 10²¹ V/m² that passed our other checks, our DFT code's and VASP's sizes differed by over a quarter at 3 of 36 sites of Pd and 12 of 55 of Pt."], "caution": "Some of these results are doubtful; see the notes after them.", "structure": {"cell": {"a": 4.499, "c": 15.838}, "sites": [["Sr", "4a", 0, 0, 0], ["Pd", "4a", 0, 0, 0.4178], ["Sb", "4a", 0, 0, 0.583]], "relaxed_in": "r²SCAN+rVV10", "starting_structure": "a calculated one from the Alexandria database"}, "values": {"sites": {"Sr": {"Vzz_1e21_V_per_m2": -1.15, "asymmetry": 0.15, "isotope": "87Sr", "quadrupole_coupling_size_MHz": 8.49, "highest_NQR_line_MHz": 1.41}, "Pd": {"Vzz_1e21_V_per_m2": 9.74, "asymmetry": 0.03, "isotope": "105Pd", "quadrupole_coupling_size_MHz": 155, "highest_NQR_line_MHz": 46.6}, "Sb": {"Vzz_1e21_V_per_m2": -2.98, "asymmetry": 0.66, "Vzz_axis": "at right angles to c", "isotope": "121Sb", "quadrupole_coupling_size_MHz": 39.2, "highest_NQR_line_MHz": 11.0}}}, "ground_state": {"method": "r²SCAN+rVV10", "program": "our DFT code", "energy_above_hull_meV_per_atom": 0, "magnetic_order": "none"}, "notes_on_the_results": {"notes": ["At Sb, a coarser mesh of k-points changes the gradient by 11%.", "By Löwdin's projections, Sb's p orbital along the axis of Vzz holds 1.30 electrons, and the two across it 1.21 each on average. These counts move charge from anions to cations, so they compare only between sites with like neighbours, and to about 0.03 electron. In our tests an imbalance of under 0.2 electron followed the gradient poorly.", "At Sr and Pd, a coarser mesh of k-points may change the gradient by up to a quarter, or by 0.04 × 10²¹ V/m² where it is small."]}, "run_times": {"this_property": ["Our DFT code, r²SCAN+rVV10 single point with electric field gradients (6 atoms, 2,700 k-points): 11 s on 16 vCPUs (AMD EPYC).", "Our DFT code, r²SCAN+rVV10 single point with electric field gradients (6 atoms, 1,125 k-points): 45 s on 4 vCPUs (Intel Xeon).", "Our DFT code, r²SCAN+rVV10 single point (6 atoms, 576 k-points): 36 s on 4 vCPUs (Intel Xeon).", "Together these used 8.3 vCPU-minutes."]}}